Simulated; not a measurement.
{"formula": "Mg2HfO4", "space_group": "C2/m", "property": "point defect", "of": {"defect": "Li on Mg's site"}, "method": {"name": "r²SCAN supercell at one k-point, searched from several starting structures in PBEsol, corrected for its size, and set against HSE06's band edges", "program": "VASP 6.6.1, with our DFT code for the band edges and the permittivity, and pydefect 0.10.1 for the correction", "known_error": "Twenty-four acceptors' levels were 0.26 eV from measured ones on average, and mostly too deep, and localised holes were up to 0.8 eV too deep; formation energies were 0.5 eV off for Schottky and Frenkel pairs, nearly all in halides, and a like calculation of neutral oxygen vacancies was 0.8 eV off."}, "notes": ["Charges from +1 to −1 were calculated, in a supercell of 63 atoms whose images lie 9.8 Å apart. There, at one mean-value k-point, away from Γ, VASP relaxed nine defect structures with PBEsol, and then, with r²SCAN, the best at each charge that the defect held. A relaxation stops, often at its first step in the second functional, once it is predicted to gain under 4 meV more in the first or 8 meV in the second, and that gain is counted. One that runs out of steps may have up to 50 meV left. The size correction (after Kumagai and Oba) uses a static permittivity of 5.6 to 19.1 by axis.", "The remaining notes are on the crystal's structure and ground state.", "The gap in r²SCAN is typically 20 to 30% too narrow, by our tests."], "caution": "Some of these results are doubtful; see the notes after them.", "structure": {"cell": {"a": 10.979, "b": 3.302, "c": 5.133, "beta": 106.39}, "sites": [["Mg", "4i", 0.3538, 0, 0.4777], ["Hf", "2a", 0, 0, 0], ["O", "4i", 0.1628, 0, 0.3217], ["O", "4i", 0.4478, 0, 0.2057]], "relaxed_in": "r²SCAN", "starting_structure": "a calculated one from the Alexandria database"}, "values": {"host_band_gap_eV": 5.49, "stable_charges": [0, -1], "further_charges_may_be_stable": true, "transition_levels": [{"charges": "0/-1", "above_valence_band_eV": 1.36, "below_conduction_band_eV": 4.13, "kind": "hole localised at the defect"}], "formation_energy_with_fermi_level_at_valence_band_top_eV": {"+1": 2.14, "0": 1.38, "-1": 2.73}, "formation_energy_with_fermi_level_in_mid_gap_eV": -0.01, "growth_for_these_energies": {"favours_the_defect": "most", "chemical_potentials_from_elements_at_0_K_eV": {"Li": -2.77, "Mg": -4.85}, "in_equilibrium_with": ["the phases into which the crystal would decompose, in its place", "O₂ gas at 1000 K and 1 bar", "solid HfO₂ from the Materials Project", "solid MgO from the Materials Project", "solid Li₂HfO₃ from the Materials Project"]}, "unpaired_electrons": {"0": 1, "-1": 0}, "capture_of_a_carrier": {"charge_before": 0, "captures": "electron", "zero_phonon_line_eV": 4.13, "relaxation_energy_eV": 1.41, "mean_phonon_energy_meV": 50, "huang_rhys_factor": 28.0, "classical_barrier_to_nonradiative_capture_eV": 1.31, "emission_peak_if_radiative_eV": 2.72, "emission_width_at_300_K_eV": 0.72}}, "ground_state": {"method": "r²SCAN", "program": "our DFT code", "energy_above_hull_meV_per_atom": 90, "magnetic_order": "none"}, "notes_on_the_results": {"notes": ["Aligned by the mean electrostatic potential, HSE06's valence-band top lies 0.76 eV below r²SCAN's, and its conduction-band bottom 0.26 eV above r²SCAN's, whose gap is 4.46 eV with the supercell's settings. These values leave out spin–orbit coupling, which hardly changes the ground state's gap. Unless it is said below, a deep level stays put while those edges move, so its depth changes by that edge's shift.", "At the level (0/−1) the hole is localised on a single O (one with 2 Hf and 1 Mg neighbours). Its energy is taken from the orbital that it empties, in the distorted cell with that orbital filled, since r²SCAN would spread it out, and moves with the valence-band top from r²SCAN to HSE06. It isn't known whether the defect can turn positive, since no starting structure put a second hole into the first one's distortion.", "At a charge of −1, it has 5 O at 2.00 to 2.52 Å, where Mg had 5 O at 1.96 to 2.32 Å. At a charge of 0 the defect has the localised hole. 78% of its orbital is on one O. The O's bond to Mg, of 1.95 Å, lengthens by 0.04 Å, and its 2 bonds to Hf, of 2.08 Å, lengthen by 0.18 Å.", "At a charge of +1 it or the atoms near it can rearrange, but the best such structure that was found misses being stable by 0.76 eV where it comes nearest: it has 5 O at 1.86 to 2.17 Å, where Mg had 5 O at 1.96 to 2.32 Å, and lies 0.4 Å off the site, and one O atom has moved 0.9 Å off its site, and two O have formed a bond of 1.58 Å.", "These energies put the crystal 90 meV per atom above its competing phases of other formulas, so it is taken as level with them, which narrows the chemical potentials' range or fixes them.", "At a charge of 0 the defect can capture an electron from the conduction-band bottom, which frees 4.13 eV. The atoms then move, by 3.3 amu^½ Å in mass-weighted distance, and give 1.41 eV to phonons, so the emission peaks at 2.72 eV. Of that relaxation, 0.48 eV is the correction for the cell's size, mostly for the ions' polarisation beyond it. The motion and its forces are only those within the cell. By the forces that set off that motion, the phonons' mean energy is 50 meV, and so the Huang–Rhys factor is 28. That makes the band 0.63 eV wide at half its height in the cold, and 0.72 eV at 300 K. The two states' parabolas cross 1.3 eV up, which is the classical barrier to capture without light. Any error in HSE06's gap passes into these energies. Stiff modes rule the phonons' mean energy, so the Huang–Rhys factor is a lower bound. The electron is taken from its band's edge, though by this method it first traps itself in this crystal, by 0.19 eV, which would lower the zero-phonon line by as much. In our tests in GaN, this method's emission peaks were 0.15 to 0.9 eV too low.", "By this method a hole also traps itself in the perfect crystal, by 0.77 eV, so no more than the rest of its depth binds it to the defect.", "O₂ is taken as no richer than at 1000 K and 1 bar, and all else is at 0 K. With the Fermi level less than 2.75 eV below the conduction-band bottom its energy is below zero, so it would form until it had pushed the Fermi level back. No growth is in equilibrium with so unstable a crystal. Its own atoms' chemical potentials are on average 0.09 eV higher than those that are used, and one element's may be many times that, which would shift the formation energies, but not the levels.", "Only the nearest neighbours are listed, so longer bonds may be left out. HSE06 often makes so wide a gap too narrow, by a few tenths of an eV or, in the widest, by over 2 eV, so levels may lie further from one edge or both than is given, and one just inside the true gap may be missed. The edges' error also passes into the formation energies of charged states, and of those with a shallow or localised carrier."]}, "run_times": {"this_property": ["Our DFT code, r²SCAN single point (7 atoms, 120 k-points): 6 s on 4 vCPUs (AMD EPYC).", "Our DFT code, HSE06 single point with band energies (7 atoms, 72 k-points, bands at 1 k-point): 24 s on 16 vCPUs (AMD EPYC).", "Our DFT code, r²SCAN single point with band energies (7 atoms, 225 k-points, bands at 4 k-points): 8 s on 4 vCPUs (AMD EPYC).", "Our DFT code, r²SCAN DFPT Γ-point phonons, permittivity and Born charges with their ground state (7 atoms, 120 k-points, further k-points of its own for the field's response): 14 s on 16 vCPUs (AMD EPYC).", "pydefect, finite-size charge corrections, 17 runs: 3 to 4 s each on 4 vCPUs (AMD EPYC), summing to 52 s.", "Its runs, timed or not, include those on the perfect crystal, and any on an element, but not those behind its hull of competing phases."]}}